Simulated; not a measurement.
{"formula": "LaGaSe2", "space_group": "Pm", "property": "effective masses", "method": {"name": "r²SCAN+rVV10 without spin–orbit coupling or phonons, as the bare bands' conductivity masses, averaged over each edge's carriers at 300 K", "program": "The DFT code and BoltzTraP2 26.3.1", "known_error": "In our tests against HSE06 with spin–orbit coupling, r²SCAN's mean masses were 8% off for the electrons of 12 semiconductors and 13% off for the holes of nine, which were mostly too light."}, "notes": ["A carrier's mass is the harmonic mean over directions.", "The distance to the next band is the least at one k-point, among the states within 0.1 eV of the edge.", "Coordinates of k are in the reciprocal axes of the conventional cell."], "caution": "The crystal's structure or ground state is in some doubt; see the notes after the results.", "structure": {"cell": {"a": 4.212, "b": 4.24, "c": 5.866, "beta": 110.11}, "sites": [["La", "1a", 0, 0, 0], ["Ga", "1b", 0.3267, 0.5, 0.4151], ["Se", "1a", 0.7149, 0, 0.4231], ["Se", "1b", 0.4369, 0.5, 0.8574]], "relaxed_in": "r²SCAN+rVV10", "starting_structure": "a calculated one from the Alexandria database"}, "values": {"electron_mass_mₑ": 0.54, "electron_masses_by_direction_mₑ": {"at 3° from a": 0.36, "along b": 0.49, "at 3° from the normal to the ab plane": 1.4}, "electron_density_of_states_mass_mₑ": 0.89, "effective_density_of_conduction_states_at_300_K_per_cm3": 2.1e+19, "conduction_bottom_at": "near k = (0.01, 0, 0.35)", "distance_to_the_next_conduction_band_eV": 0.96, "hole_mass_mₑ": 0.42, "hole_masses_by_direction_mₑ": {"at 20° from the normal to the bc plane": 0.28, "along b": 0.48, "at 8° from [10−1]": 0.66}, "hole_density_of_states_mass_mₑ": 0.43, "effective_density_of_valence_states_at_300_K_per_cm3": 7e+18, "valence_top_at": "zone-boundary point k = (0, 0.5, 0.5)", "distance_to_the_next_valence_band_eV": 1.85}, "ground_state": {"method": "r²SCAN+rVV10", "program": "dft", "energy_above_hull_meV_per_atom": 28, "magnetic_order": "none"}, "notes_on_the_results": {"notes": ["The remaining notes are on the crystal's structure and ground state.", "At its size, the gap in r²SCAN+rVV10 is typically 20 to 40% too narrow, by our tests, and can be under half the real one."]}, "run_times": {"this_property": ["r²SCAN+rVV10 single point with band energies, 6 runs (4 atoms, 216 k-points): from 10 s (bands at 1 k-point) to 21 s (bands at 320 k-points) on 4 vCPUs (AMD EPYC), summing to 1.7 min.", "BoltzTraP2, band interpolation and Boltzmann transport (4 atoms, 2 bands, 676 irreducible k-points): 11 s on 4 vCPUs (AMD EPYC).", "Together these used 7.6 vCPU-minutes."]}}